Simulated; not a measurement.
{"formula": "Ti4V2Si3C3", "space_group": "C2/c", "property": "plasma frequency and Fermi velocity", "method": {"name": "r²SCAN", "program": "The DFT code and BoltzTraP2 26.3.1", "known_error": "In our tests on 28 metals, its plasma frequencies missed the measured ones by 13% in the median and were mostly too high, most of all in the magnets Fe and FeSn, at 1.7 and 2.6 times the measured."}, "notes": ["BoltzTraP2 interpolated the bands from 4221 irreducible k-points. The sums over the Fermi surface are at 300 K, without spin–orbit coupling. The plasma frequency is Drude's, unscreened. All electrons are taken to have one mean free path λ, which isn't calculated. Correlations that make electrons heavier are left out."], "values": {"plasma_frequency_eV": 3.59, "rms_fermi_velocity_1e5_m_per_s": 3.79, "resistivity_times_mean_free_path_1e-16_ohm_m2": 15.6, "lowest_plasma_frequency_eV": 2.6, "highest_plasma_frequency_eV": 4.03, "resistivity_times_mean_free_path_along_best_axis_1e-16_ohm_m2": 12.9, "resistivity_times_mean_free_path_along_worst_axis_1e-16_ohm_m2": 24.7}, "structure": {"cell": {"a": 8.99, "b": 5.192, "c": 12.924, "beta": 103.46}, "sites": [["Ti", "8f", 0.1155, 0.0813, 0.0962], ["Ti", "8f", 0.2168, 0.0844, 0.4038], ["V", "8f", 0.0562, 0.4152, 0.9147], ["Si", "4e", 0, 0.8762, 0.25], ["Si", "8f", 0.1461, 0.4384, 0.2496], ["C", "4c", 0.25, 0.25, 0], ["C", "8f", 0.0825, 0.2525, 0.5]], "relaxed_in": "r²SCAN", "starting_structure": "a calculated one from the Open Quantum Materials Database"}, "ground_state": {"method": "r²SCAN", "program": "dft", "energy_above_hull_meV_per_atom": 45, "magnetic_order": "none"}, "notes_on_the_results": {"notes": ["The plasma frequency is 4.03 eV along a, 3.95 along b and 2.60 normal to the ab plane, with a root mean square of 3.59. On their own k-mesh, these sums have 0.42 states per eV and atom at the Fermi level.", "The resistivity times λ is 12.9 × 10⁻¹⁶ Ω m² along a, 13.5 along b and 24.7 normal to the ab plane, with a harmonic mean of 15.6."]}, "run_times": {"this_property": ["r²SCAN single point with band energies, 14 runs (24 atoms, 160 k-points): from 15 s (bands at 86 k-points) to 2.6 min (bands at 844 k-points) on 16 vCPUs, summing to 20 min.", "BoltzTraP2, band interpolation and Boltzmann transport, 4 runs (24 atoms, 9 bands): from 4 s (86 irreducible k-points) to 12 s (1,469 irreducible k-points) on 4 vCPUs (AMD EPYC), summing to 27 s.", "BoltzTraP2, band interpolation and Boltzmann transport (24 atoms, 9 bands, 4,221 irreducible k-points): 46 s on 32 vCPUs (Intel Xeon).", "Together these used 5.8 vCPU-hours."]}}